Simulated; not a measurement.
{"formula": "NaCaMn2(HPO4)2(PO4)", "space_group": "C2/c", "property": "surface energy and band edges", "of": {"face": "(0 1 0)", "termination": "half a plane of H4O4, with Na at 0.66 Å beneath it as cut"}, "method": {"name": "r²SCAN+U (U = 1.7 eV on Mn) on a slab, with HSE06 for the band edges that are marked so", "program": "dft", "known_error": "Magnets with a gap are untested, and on ten faces of other crystals ionisation energies were on average 0.8 eV too low in r²SCAN and 0.4 eV off in HSE06, and up to 1.7 and 1.1 too low. No slab in those tests had a U."}, "notes": ["The slab was started in the crystal's magnetic order, and no other was tried at the face.", "The band edges are the crystal's own, and leave out the face's states in the gap.", "The moments are sizes, for each element's outermost atoms, however deep those lie. Each is within a sphere whose radius is about 0.4 of its atom's shortest bond, so a change in that bond at the face changes the value by that alone.", "The cut leaves half of one plane on each side, and a face that ends in a whole plane can have very different values.", "With a U, the d or f electrons at a face may have several states, and no other was sought.", "The slab is bare and stoichiometric. A learned potential (PET-OMat) chose its cut and starting positions, from which r²SCAN+U relaxed it, with its middle held. A reconstruction may have been missed.", "The remaining notes are on the crystal's structure and ground state.", "In our tests on oxides of divalent Mn or Ni, the gap in r²SCAN with a U was mostly too narrow, by up to 1.8 eV.", "r²SCAN+U can choose the wrong magnetic order, or give one to a crystal that really has none."], "structure": {"cell": {"a": 12.523, "b": 12.452, "c": 6.719, "beta": 115.32}, "sites": [["Na", "4e", 0, 0.052, 0.25], ["Ca", "4e", 0, 0.7131, 0.25], ["Mn", "8f", 0.2184, 0.1631, 0.6408], ["H", "8f", 0.1265, 0.5006, 0.8008], ["P", "4e", 0, 0.3099, 0.25], ["P", "8f", 0.2133, 0.1038, 0.1149], ["O", "8f", 0.0451, 0.2373, 0.4565], ["O", "8f", 0.0984, 0.3821, 0.2411], ["O", "8f", 0.1487, 0.0021, 0.5939], ["O", "8f", 0.1527, 0.4223, 0.8402], ["O", "8f", 0.1601, 0.1691, 0.902], ["O", "8f", 0.2171, 0.1704, 0.3082]], "relaxed_in": "r²SCAN+U (U = 1.7 eV on Mn)", "starting_structure": "a measured one from the Crystallography Open Database", "slab": {"atoms": 168, "thickness_A": 24.9, "surface_cell": {"a": 6.72, "b": 11.4, "gamma": 83.1}}}, "values": {"surface_energy_J_per_m2": 0.64, "ionisation_energy_eV": 5.88, "electron_affinity_eV": 1.62, "ionisation_energy_hse06_eV": 6.57, "electron_affinity_hse06_eV": 1.28, "gap_at_face_eV": 3.79, "filled_surface_states_above_valence_top_eV": 0.17, "empty_surface_states_below_conduction_bottom_eV": 0.29, "tensile_surface_stress_averaged_over_directions_N_per_m": 1.1, "outer_atoms_move_out_from_slab_middle_A": {"H": -0.06, "O": -0.02}, "moment_within_spheres_of_topmost_atoms_μB": {"Mn": 4.12}, "their_moment_within_spheres_in_the_crystal_μB": {"Mn": 4.27}}, "ground_state": {"method": "r²SCAN+U", "program": "dft", "energy_above_hull_meV_per_atom": 0, "magnetic_order": "antiferromagnetic"}, "notes_on_the_results": {"notes": ["The cut breaks 5.3 Mn–O (2.16 Å) and 5.3 Na–O (2.35 Å) bonds per nm², besides 5.3 H–O (1.51 Å) contacts, for the two new faces together.", "Another cut of this face gives 0.63 J/m²."]}, "run_times": {"this_property": ["The learned potential PET-OMat, first guess at the structure, which DFT may not use (84 atoms): 18 s on 4 vCPUs (AMD EPYC).", "The learned potential PET-OMat, screening and relaxations of candidate slabs, 5 runs: from 9 s (at most 96 atoms) to 28 min (at most 200 atoms, 6 faces) on 16 vCPUs (AMD EPYC), summing to 49 min.", "r²SCAN+U relaxation in a fixed cell, 10 runs (spin-polarised, cell with vacuum): from 1.7 min (84 atoms, 6 k-points, 7 steps) to 16 min (168 atoms, 4 k-points, 24 steps) on 16 vCPUs (Intel Xeon), summing to 66 min.", "r²SCAN+U single point, 18 runs (spin-polarised): from 23 s (84 atoms, 4 k-points, cell with vacuum) to 8.7 min (252 atoms, 6 k-points, cell with vacuum) on 16 vCPUs, summing to 45 min.", "r²SCAN+U single point with band energies, 7 runs (spin-polarised): from 11 s (84 atoms, 6 k-points, bands at 1 k-point) to 20 min (252 atoms, 4 k-points, bands at 12 k-points, cell with vacuum) on 16 vCPUs, summing to 62 min.", "HSE06 single point (84 atoms, 4 k-points, spin-polarised): 27 s on 32 vCPUs (AMD EPYC).", "HSE06 single point, 5 runs (spin-polarised, cell with vacuum): from 3.3 min (84 atoms, 4 k-points) to 16 min (168 atoms, 2 k-points) on 16 vCPUs (Intel Xeon), summing to 41 min.", "Together these used 70 vCPU-hours.", "These runs were for 5 cuts of its faces together."]}}